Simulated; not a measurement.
{"formula": "CaGdCuSe2S", "space_group": "Cmcm", "property": "altermagnetism and spin splitting", "method": {"name": "r²SCAN", "program": "dft", "known_error": "Its classing of a given order agreed with a second analysis for all 137 antiferromagnets in our tests, and r²SCAN overstated the largest splitting by 40% in the one metal that we set against photoemission (Yang et al., arXiv:2405.12575)."}, "notes": ["These values belong to the calculated collinear order, which may well not be the real one, and another order would have others.", "The remaining notes are on the crystal's structure and ground state.", "The gap in r²SCAN is typically 20 to 30% too narrow, by our tests.", "r²SCAN can choose the wrong magnetic order, or give one to a crystal that really has none."], "caution": "Some of these results are doubtful; see the notes after them.", "values": {"is_altermagnet": true, "largest_spin_moment_within_a_sphere_μB": 6.97, "wave_type": "d", "mean_splitting_in_the_top_1_eV_of_filled_states_eV": 0.011, "mean_splitting_in_the_bottom_1_eV_of_empty_states_eV": 0.004, "largest_splitting_in_those_filled_states_eV": 0.061, "is_clearly_below_other_sorts_of_order": false, "best_other_order_less_best_altermagnet_meV_per_magnetic_atom": 0.0}, "structure": {"cell": {"a": 3.972, "b": 12.999, "c": 10.421}, "sites": [["Ca", "4c", 0, 0.2578, 0.25], ["Gd", "4a", 0, 0, 0], ["Cu", "4c", 0, 0.5211, 0.25], ["Se", "8f", 0, 0.3537, 0.5746], ["S", "4c", 0, 0.9199, 0.25]], "relaxed_in": "r²SCAN", "starting_structure": "a calculated one from the Open Quantum Materials Database"}, "ground_state": {"method": "r²SCAN", "program": "dft", "energy_above_hull_meV_per_atom": 8, "magnetic_order": "antiferromagnetic", "kind_of_order_is_decided_in_this_method": false}, "notes_on_the_results": {"notes": ["In the calculated order, spins are parallel out to 3.97 Å, and opposed in all of the Gd–Gd pairs at 5.21 Å and in all at 6.55 Å. The real crystal's pattern can be another.", "It is an altermagnet, of d-wave type. No translation or inversion takes one spin's atoms to the other's, but a twofold rotation does. So the two spins' bands are split, with a sign that changes across two surfaces through Γ. Of the orders that were searched, the best that isn't an altermagnet lies within 0.5 meV per Gd of it, which is too close to rank. That compares the best order of each sort on the structure and k-points of the search's rougher runs, and so leaves out what each gains by relaxing. An order that alternates from cell to cell is no altermagnet. For each of the 5 distinct ways to double the cell, the one that is most like this order was also run, with no atom moved from this order's own relaxed structure. The lowest of those, which alternates across the (010) planes, lies within 0.5 meV per Gd of it, which is too close to rank. The energy that is given for the best other order counts the lowest of the doubled cells too.", "The splittings leave out spin–orbit coupling, and are between each band and the same band of the other spin at its k-point. A mean splitting is over a mesh of 251 k-points that is skewed to keep off the planes where symmetry allows no splitting. The largest splitting found in the top 1 eV of the filled states is 0.061 eV, between −0.35 and −0.29 eV from the valence top, at a point near k = (0, 0.25, 0.25). Bands are paired in order of energy, which understates a splitting where they cross. Here k is in the reciprocal axes of the conventional cell.", "The remaining notes are on the crystal's structure and ground state.", "The magnetic order is undecided, since the lowest states are too close to rank with confidence.", "The gap depends on the order: in r²SCAN and on the same k-points, another state, with a net moment of 7.0 μB per formula unit, has a gap that is 0.23 eV narrower."]}, "run_times": {"this_property": ["r²SCAN single point with band energies (12 atoms, 180 k-points, bands at 125 k-points, spin-polarised): 55 s on 16 vCPUs (Intel Xeon).", "r²SCAN single point, 6 runs (spin-polarised): from 14 s (12 atoms, 96 k-points) to 54 s (24 atoms, 48 k-points) on 16 vCPUs, summing to 3.3 min.", "Together these used 67 vCPU-minutes."]}}